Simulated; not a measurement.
{"formula": "LiMn2O2(PO4)2", "space_group": "P1", "property": "relaxed structure and formation energy", "method": {"name": "r²SCAN+U (U = 1.7 eV on Mn)", "program": "dft", "known_error": "On oxides and halides with a U in our tests, it missed measured formation enthalpies by 0.03 eV per atom and volumes by 1% on average. Its competing phases and elements may have used any of our builds. Put on one zero, their energies agreed within 0.13 meV per atom in nine of ten, but about one magnetic run in fifty ended in another state."}, "notes": ["A learned potential took the relaxation's first steps, and DFT finished it. No distortion of lower symmetry was looked for, except any that an order of spins or orbitals brings, so the crystal may be unstable against one.", "The hull is built from a list of measured and predicted phases of these elements, in the same method. Most of those were relaxed by a learned potential and then loosely by DFT, which in a few left the potential's cell as it was.", "The energies of the metals with a U, and of O₂, F₂ and Cl₂, each have a shift that is fitted to measured formation enthalpies.", "A label such as Mn1 counts that element's sites, in the structure's order.", "The formation energy is relative to bcc Li, Mn's fitted energy, black P (measured enthalpies usually start from red P or else from white P, which lies higher) and O₂'s fitted energy.", "In our tests on oxides, the gap in r²SCAN with a U missed measured ones by 0.5 eV on average, and was about as often too wide as too narrow.", "r²SCAN+U can choose the wrong magnetic order, or give one to a crystal that really has none."], "structure": {"cell": {"a": 5.07, "b": 5.157, "c": 6.896, "alpha": 106.83, "beta": 107.92, "gamma": 98.84}, "sites": [["Li", "1a", 0, 0, 0], ["Mn", "1a", 0.7361, 0.3673, 0.7988], ["Mn", "1a", 0.7399, 0.3724, 0.2909], ["P", "1a", 0.0603, 0.0167, 0.5546], ["P", "1a", 0.4159, 0.7201, 0.0349], ["O", "1a", 0.0379, 0.7046, 0.4502], ["O", "1a", 0.1033, 0.6087, 0.8695], ["O", "1a", 0.367, 0.1499, 0.7241], ["O", "1a", 0.4306, 0.0316, 0.1467], ["O", "1a", 0.4718, 0.5667, 0.1963], ["O", "1a", 0.6256, 0.4211, 0.5314], ["O", "1a", 0.6331, 0.7036, 0.9199], ["O", "1a", 0.8495, 0.3184, 0.0581], ["O", "1a", 0.8566, 0.0449, 0.6833], ["O", "1a", 0.9908, 0.1515, 0.3801]], "relaxed_in": "r²SCAN+U (U = 1.7 eV on Mn)", "before_relaxation": {"source": "a calculated one from the Alexandria database", "space_group": "P1", "cell": {"a": 5.161, "b": 5.26, "c": 6.992, "alpha": 106.81, "beta": 107.47, "gamma": 99.29}, "sites": [["Li", "1a", 0, 0, 0], ["Mn", "1a", 0.729, 0.3691, 0.7932], ["Mn", "1a", 0.7299, 0.3727, 0.2961], ["P", "1a", 0.0544, 0.0219, 0.5522], ["P", "1a", 0.4095, 0.7162, 0.0377], ["O", "1a", 0.0261, 0.7124, 0.4432], ["O", "1a", 0.0999, 0.6148, 0.8736], ["O", "1a", 0.359, 0.1462, 0.7192], ["O", "1a", 0.427, 0.0244, 0.1525], ["O", "1a", 0.4512, 0.5536, 0.1905], ["O", "1a", 0.6234, 0.4282, 0.5351], ["O", "1a", 0.6271, 0.7044, 0.9248], ["O", "1a", 0.8332, 0.3129, 0.0544], ["O", "1a", 0.8549, 0.0494, 0.683], ["O", "1a", 0.9897, 0.1617, 0.3833]]}}, "values": {"formation_energy_eV_per_atom": -2.091, "energy_above_hull_meV_per_atom": 67, "band_gap_eV": 0.99, "gap_is_direct": true, "least_direct_gap_eV": 0.99, "density_g_per_cm3": 3.55, "volume_Å3_per_atom": 10.55, "magnetic_order": "ferrimagnetic", "kind_of_order_is_decided_in_this_method": true, "net_moment_μB_per_formula_unit": 5.0, "dimensions_of_bonding": 3, "is_polar": true, "nearest_neighbours_Å": {"P–O": 1.53, "Mn–O": 1.81, "Li–O": 1.91}, "neighbours": {"Li": "6 O (5 at 1.91 to 2.17 and 1 at 2.53 Å)", "Mn1 and Mn2": "6 O at 1.81 to 1.93 Å [MnO₆ octahedron, angles 86 to 95°]", "P1 and P2": "4 O at 1.53 to 1.55 Å", "O1, O3 and O5": "1 P at 1.53 Å and 1 Mn at 1.86 to 1.88 Å (P–O–Mn 136 to 148°)", "O2, O4, O7 and O9": "1 P at 1.54 to 1.55 Å, 1 Mn at 1.90 to 1.93 Å and 1 Li at 2.03 to 2.17 Å", "O6": "2 Mn at 1.87 and 1.88 Å (139° apart)", "O8": "2 Mn at 1.81 and 1.82 Å and 1 Li at 1.91 Å", "O10": "1 P at 1.53 Å, 1 Mn at 1.91 Å (P–O–Mn 137°) and 1 Li at 2.53 Å"}, "shortest_distances_of_other_pairs_Å": {"Li–P": 2.72, "Li–Mn": 2.91, "Mn–Mn": 3.38}, "lowest_mixture_of_other_formulas": [{"formula": "LiMnP2O7", "space_group": "P2_1", "share_of_atoms": 0.733, "formation_energy_eV_per_atom": -2.442, "structure_is_from": "the Materials Project"}, {"formula": "MnO2", "space_group": "P4_2/mnm", "share_of_atoms": 0.2, "formation_energy_eV_per_atom": -1.836, "structure_is_from": "the Materials Project"}, {"formula": "O2", "share_of_atoms": 0.067}], "energy_above_that_mixture_meV_per_atom": 67}, "notes_on_the_results": {"notes": ["Through its 6 O, Li shares edges with 3 Mn and 1 P, and corners with 1 Mn and 3 P. Through its 6 O, Mn1 shares edges with 2 Li, and corners with 2 Mn (Mn–O–Mn 138 to 139°) and 4 P. Through its 6 O, Mn2 shares an edge with 1 Li, and corners with 1 Li, 2 Mn (Mn–O–Mn 138 to 139°) and 4 P. Through its 4 O, P1 shares corners with 2 Li and 4 Mn. Through its 4 O, P2 shares an edge with 1 Li, and corners with 1 Li and 4 Mn.", "No other structure of this formula was found to lie lower.", "Occupations of the d shells' natural orbitals, out of 1 for each spin, with U = 1.7 eV on Mn: Mn1, majority 0.99 × 2, 0.95, 0.51, 0.45 and minority 0.32, 0.29, 0.15, 0.13, 0.12; Mn2, majority 0.99 × 2, 0.96, 0.51, 0.45 and minority 0.31, 0.29, 0.15, 0.12 × 2.", "The band gap is direct, at the zone-boundary point k = (0.5, 0.5, −0.5). Both edges of the gap belong to the majority spin. The conduction bands are as low at the zone-boundary point k = (0, 0.5, −0.5), to within 0.01 eV. Here k is in the reciprocal axes of the conventional cell."]}, "run_times": {"relaxation_and_ground_state": ["The learned potential PET-OMat, first guess at the structure, which DFT may not use (15 atoms): 13 s on 4 vCPUs (Intel Xeon).", "r²SCAN+U single point, 34 runs (spin-polarised): from 6 s (15 atoms, 72 k-points) to 63 s (30 atoms, 162 k-points) on 16 vCPUs, summing to 11 min.", "r²SCAN+U single point (15 atoms, 96 k-points, light settings): 19 s on 4 vCPUs (Intel Xeon).", "r²SCAN+U search for the lowest filling of the orbitals (15 atoms, 18 k-points, spin-polarised, light settings): 19 s on 4 vCPUs (Intel Xeon).", "r²SCAN+U relaxation, 3 runs (spin-polarised): from 65 s (15 atoms, 140 k-points, 8 steps) to 82 s (30 atoms, 72 k-points, 10 steps) on 16 vCPUs (Intel Xeon), summing to 3.5 min.", "r²SCAN+U single point with band energies, 2 runs (15 atoms, 280 k-points, spin-polarised): 28 s (bands at 21 k-points) and 75 s (bands at 199 k-points) on 16 vCPUs (Intel Xeon).", "Together these used 4.3 vCPU-hours."]}}